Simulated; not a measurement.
{"formula": "NiZrTeO6", "space_group": "P-31c", "property": "Bader charges", "method": {"name": "r²SCAN+U (U = 2.4 eV on Ni), with Bader's analysis of the density", "program": "our DFT code", "known_error": "In our tests on over 100 crystals, our DFT code's and VASP's mean charges of an element differed by 0.01 e in the median, and by about 0.3 e at most, in perchlorates, where our DFT code's match a calculation with all the electrons."}, "notes": ["A Bader charge is not an oxidation state: in a salt it's usually smaller, and in an alloy it also counts how the atoms share the space.", "Our own script averages the atoms' charges, and gives any maximum of the density on a bond between two like atoms of a non-metal or metalloid to those atoms.", "The values leave out spin–orbit coupling.", "The remaining notes are on the crystal's structure and ground state.", "In our tests on oxides of divalent Mn or Ni, the gap in r²SCAN with a U was mostly too narrow, by up to 1.8 eV.", "r²SCAN+U can choose the wrong magnetic order, or give one to a crystal that really has none."], "structure": {"cell": {"a": 5.272, "c": 8.773}, "sites": [["Ni", "2b", 0, 0, 0], ["Zr", "2c", "1/3", "2/3", 0.25], ["Te", "2d", "2/3", "1/3", 0.25], ["O", "12i", 0.0247, 0.36, 0.6303]], "relaxed_in": "r²SCAN+U (U = 2.4 eV on Ni)", "starting_structure": "a calculated one from the Alexandria database"}, "values": {"mean_charges_e": {"Ni": 1.44, "Zr": 2.69, "Te": 3.41, "O": -1.26}, "mean_basin_volumes_Å3": {"Ni": 9.9, "Zr": 10.1, "Te": 8.5, "O": 12.8}}, "ground_state": {"method": "r²SCAN+U", "program": "our DFT code", "energy_above_hull_meV_per_atom": 141, "magnetic_order": "antiferromagnetic"}, "run_times": {"this_property": ["Our DFT code, r²SCAN+U single point with Bader charges (18 atoms, 245 k-points, spin-polarised): 29 s on 16 vCPUs (AMD EPYC)."]}}